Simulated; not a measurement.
{"formula": "RbKUO4", "space_group": "I4mm", "property": "refractive index and optical absorption", "method": {"name": "r²SCAN by independent particles, moved to HSE06's gap, without excitons, local fields, phonons or spin–orbit coupling", "program": "dft", "known_error": "In our tests on 54 crystals with direct gaps over 1.2 eV, it missed the refractive index measured below the gap by 3% on average, while Abbe numbers were about a quarter too high, and absorption near the edge was often only half the measured."}, "notes": ["The onsets share the error of HSE06's gap. In our three tests on gaps that end in an empty f level, HSE06 without spin–orbit coupling lay 0 to 1.1 eV above the measured optical gap.", "Coordinates of k are in the reciprocal axes of the conventional cell.", "The remaining notes are on the crystal's structure and ground state.", "Where empty 5f levels set the gap, that in r²SCAN can be far narrower than a hybrid functional's, and we haven't tested it against measurement.", "With spin–orbit coupling a gap in r²SCAN is usually too narrow, so it needn't be nearer the real one than the gap without."], "caution": "Some of these results are doubtful; see the notes after them.", "structure": {"cell": {"a": 4.352, "c": 13.611}, "sites": [["Rb", "2a", 0, 0, 0], ["K", "2a", 0, 0, 0.3031], ["U", "2a", 0, 0, 0.6546], ["O", "2a", 0, 0, 0.5125], ["O", "2a", 0, 0, 0.7959], ["O", "4b", 0, 0.5, 0.1563]], "relaxed_in": "r²SCAN", "starting_structure": "a calculated one from the Alexandria database"}, "values": {"refractive_index_at_long_wavelengths": 1.84, "electronic_permittivity": 3.38, "refractive_index_at_589_nm": 1.88, "birefringence_at_long_wavelengths": 0.02, "birefringence_at_589_nm": 0.004, "abbe_number": 28, "onset_of_direct_absorption_at_1_per_μm_eV": 4.66, "onset_above_band_gap_eV": 0.8, "onset_of_direct_absorption_at_10_per_μm_eV": 4.71, "direct_absorption_at_589_nm_per_μm": 0, "efficiency_of_an_ideal_solar_cell_0.5_μm_thick_by_direct_absorption_percent": 0.0}, "ground_state": {"method": "r²SCAN", "program": "dft", "energy_above_hull_meV_per_atom": 4, "magnetic_order": "none"}, "notes_on_the_results": {"notes": ["Every transition is moved up by 1.77 eV, which makes the least direct gap 4.02 eV, as in HSE06. The band gap in HSE06 is 3.86 eV, and without phonons nothing is absorbed between the two.", "The transition across r²SCAN's least direct gap, at the zone-boundary point k = (0, 0, 1), is forbidden or nearly so: its Kane energy 2|p|²/m is under 0.01 eV. No transition at that point up to 3.0 eV higher has a mean Kane energy of 1 eV.", "Direct absorption that is under 1 per μm, but can still matter in a thick piece, begins at the least direct gap of 4.02 eV.", "Some polarisation reaches 1 per μm at 4.66 eV, and at 4.88 eV all of them do, a spread of 0.23 eV. By axis, it is first reached at 4.66 eV across c and 4.88 eV along c.", "Up to 11 eV, the mean ε₂, smoothed by 0.1 eV, has 6 peaks, of which the lowest in energy and the most prominent are 3.4 at 4.9 eV, 3.7 at 7.3 eV, 3.4 at 8.9 eV and 4.1 at 9.5 eV.", "With an empty 5f shell, the real absorption can begin far under HSE06's gap. UO₃'s begins about 1 eV under it (Wei et al., Chem. Sci. 16, 6744, 2025), and uranyl salts absorb from 2.5 eV (Skrodzki et al., Sci. Rep. 8, 11629, 2018), though our HSE06 gives UO₂F₂ a gap of 5.0 eV. If p, d or f levels of uranium form a band edge, spin–orbit coupling mixes them, which can brighten a weak or forbidden transition, though not one that parity forbids, and can shrink the spread between polarisations. r²SCAN misplaces the f levels of uranium, so the transitions from or to them are unreliable.", "Spin–orbit coupling, which is left out, narrows the least direct gap by 0.40 eV, and may move the onsets by as much. A solar cell's efficiency could be far from this one."]}, "run_times": {"this_property": ["HSE06 single point with band energies (7 atoms, 64 k-points, bands at 2 k-points): 5.4 min on 16 vCPUs (Intel Xeon).", "r²SCAN single point with independent-particle optics (7 atoms, 147 k-points, 66 bands, k·p interpolation between the k-points): 46 s on 4 vCPUs (Intel Xeon).", "r²SCAN single point with independent-particle optics (7 atoms, 147 k-points, 1 k-point for the optics, 24 empty bands): 20 s on 4 vCPUs (Intel Xeon).", "Together these used 91 vCPU-minutes."]}}